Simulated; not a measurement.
{"formula": "GdCrTeO6", "space_group": "P-31c", "property": "effective masses", "method": {"name": "r²SCAN+U without spin–orbit coupling or phonons, as the bare bands' conductivity masses, averaged over each edge's carriers at 300 K", "program": "The DFT code and BoltzTraP2 26.3.1"}, "notes": ["A carrier's mass is the harmonic mean over directions.", "The distance to the next band is the least at one k-point, among the states within 0.1 eV of the edge.", "The masses are averaged over magnetic domains.", "The moments are held in their order, which a real crystal may have lost at 300 K. Another order, even of nearly the same energy, can halve or double a heavy mass.", "These masses can depend strongly on the U, and with the same U two codes differed by a quarter in one of our tests. Real carriers in such a crystal may hop as small polarons, which are left out.", "The remaining notes are on the crystal's structure and ground state.", "In our tests on oxides, the gap in r²SCAN with a U missed measured ones by 0.5 eV on average, and was about as often too wide as too narrow.", "r²SCAN+U can choose the wrong magnetic order, or give one to a crystal that really has none."], "caution": "Some of these results are doubtful; see the notes after them.", "structure": {"cell": {"a": 5.137, "c": 9.899}, "sites": [["Gd", "2b", 0, 0, 0], ["Cr", "2c", "1/3", "2/3", 0.25], ["Te", "2d", "2/3", "1/3", 0.25], ["O", "12i", 0.0089, 0.3684, 0.6418]], "relaxed_in": "r²SCAN+U (U = 1 eV on Cr)", "starting_structure": "a calculated one from the Materials Project"}, "values": {"electron_mass_mₑ": 1.5, "electron_masses_by_direction_mₑ": {"in the ab plane": 1.4, "along c": 1.8}, "electron_density_of_states_mass_mₑ": 1.3, "effective_density_of_conduction_states_at_300_K_per_cm3": 3.7e+19, "distance_to_the_next_conduction_band_of_its_spin_eV": 0.08, "hole_mass_mₑ": 6.8, "hole_masses_by_direction_mₑ": {"in the ab plane": 5.5, "along c": 13}, "hole_density_of_states_mass_mₑ": 8.4, "effective_density_of_valence_states_at_300_K_per_cm3": 6.2e+20, "distance_to_the_next_valence_band_of_its_spin_eV": 0.0}, "ground_state": {"method": "r²SCAN+U", "program": "dft", "energy_above_hull_meV_per_atom": 0, "magnetic_order": "antiferromagnetic"}, "notes_on_the_results": {"notes": ["The magnetic cell is twice as large as the crystal's primitive cell. That folds the bands, so the next band can be the same one, brought from another wavevector.", "The remaining notes are on the crystal's structure and ground state.", "Learned potentials relaxed some other structures of this formula and put them higher, and DFT didn't calculate them, so one may still be lower."], "on_the_method": {"known_error": "We have no test on magnets or on bands as narrow as its holes', whose masses depend strongly on the functional and the U, and whose real carriers often hop as small polarons."}}, "run_times": {"this_property": ["r²SCAN+U single point with band energies, 7 runs (36 atoms, 128 k-points, spin-polarised): from 85 s (bands at 80 k-points) to 2.9 min (bands at 264 k-points) on 16 vCPUs, summing to 15 min.", "BoltzTraP2, band interpolation and Boltzmann transport (36 atoms, 20 bands, 354 irreducible k-points): 8 s on 4 vCPUs (AMD EPYC).", "Together these used 4.1 vCPU-hours."]}}